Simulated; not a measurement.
{"formula": "PuVO3", "space_group": "P2_1/c", "property": "relaxed structure and formation energy", "method": {"name": "r²SCAN+U (U = 1 eV on Pu and 1 eV on V)", "program": "dft", "known_error": "On 18 oxides and halides of Np and Pu in our tests, each left out of the fit of its elements' energies, it missed measured formation enthalpies by 0.04 eV per atom on average, but, partly against estimated enthalpies, it put some halides 0.05 to 0.27 too low."}, "notes": ["A learned potential took the relaxation's first steps, and DFT finished it. No distortion of lower symmetry was looked for, except any that an order of spins or orbitals brings, so the crystal may be unstable against one.", "The values with spin–orbit coupling rest on a further run, with no atom moved and the spins started along c. All the others leave it out.", "The hull is built from a list of measured and predicted phases of these elements, in the same method. Most of those were relaxed by a learned potential and then loosely by DFT, which in a few left the potential's cell as it was.", "The energies of the metals with a U, and of O₂, F₂ and Cl₂, each have a shift that is fitted to measured formation enthalpies.", "The density takes Pu's mass number as 244.", "A label such as V1 counts that element's sites, in the structure's order.", "The formation energy is relative to Pu's fitted energy, V's fitted energy and O₂'s fitted energy.", "The moments on plutonium are the spins alone, without the orbital moment, which opposes the spin and is usually as large or larger. The real moments on plutonium, and their order, may be quite different, or they may vanish. With five 5f electrons plutonium's real moment is about 1 μB at most, and with six it is zero, so a larger spin here doesn't mean a larger real moment.", "Plutonium has no stable isotope, so this crystal is radioactive.", "Its gap is called direct or indirect in the zone of the magnetic cell, which is twice as large as the crystal's primitive cell and folds its bands.", "The formation energy isn't corrected for spin–orbit coupling.", "In our tests on oxides, the gap in r²SCAN with a U missed measured ones by 0.5 eV on average, and was about as often too wide as too narrow.", "With spin–orbit coupling a gap in r²SCAN+U is usually too narrow, so it needn't be nearer the real one than the gap without.", "r²SCAN+U can choose the wrong magnetic order, or give one to a crystal that really has none.", "With a U, an order of the d orbitals can distort a crystal far more than it really does."], "caution": "Some of these results are doubtful; see the notes after them.", "structure": {"cell": {"a": 7.651, "b": 5.515, "c": 5.605, "beta": 90.2}, "sites": [["Pu", "4e", 0.2502, 0.0053, 0.4567], ["V", "2a", 0, 0, 0], ["V", "2b", 0.5, 0, 0], ["O", "4e", 0.0394, 0.2005, 0.6919], ["O", "4e", 0.2503, 0.578, 0.5181], ["O", "4e", 0.4608, 0.1916, 0.7019]], "relaxed_in": "r²SCAN+U (U = 1 eV on Pu and 1 eV on V)", "before_relaxation": {"source": "a calculated one from the Materials Project", "space_group": "Pnma", "cell": {"a": 5.761, "b": 7.769, "c": 5.44}, "sites": [["Pu", "4c", 0.0674, 0.25, 0.4815], ["V", "4a", 0, 0, 0], ["O", "4c", 0.4583, 0.25, 0.6149], ["O", "8d", 0.1951, 0.5569, 0.691]]}}, "values": {"formation_energy_eV_per_atom": -3.087, "energy_above_hull_meV_per_atom": 0, "band_gap_eV": 1.03, "gap_is_direct": false, "least_direct_gap_eV": 1.04, "density_g_per_cm3": 9.63, "volume_Å3_per_atom": 11.83, "magnetic_order": "antiferromagnetic", "kind_of_order_is_decided_in_this_method": true, "net_moment_μB_per_formula_unit": 0.0, "band_gap_with_spin_orbit_eV": 0.81, "dimensions_of_bonding": 3, "is_polar": false, "nearest_neighbours_Å": {"V–O": 1.96, "Pu–O": 2.35}, "neighbours": {"Pu": "8 O at 2.35 to 2.73 Å [2 more O at 3.18 Å]", "V1": "6 O (2 at 1.96, 2 at 1.99 and 2 at 2.07 Å) [VO₆ octahedron]", "V2": "6 O (2 at 1.96, 2 at 2.00 and 2 at 2.07 Å) [VO₆ octahedron]", "O1": "2 V at 1.99 and 2.07 Å (150° apart) and 3 Pu (1 at 2.35, 1 at 2.62 and 1 at 2.72 Å)", "O2": "2 V at 1.96 Å (154° apart) and 2 Pu at 2.38 and 2.50 Å", "O3": "2 V at 2.00 and 2.07 Å (151° apart) and 3 Pu (1 at 2.35, 1 at 2.62 and 1 at 2.73 Å)"}, "shortest_distances_of_other_pairs_Å": {"Pu–V": 3.19, "V–V": 3.83, "Pu–Pu": 3.85}, "lowest_mixture_of_other_formulas": [{"formula": "Pu5O9", "space_group": "P-1", "share_of_atoms": 0.56, "formation_energy_eV_per_atom": -3.58, "structure_is_by_analogy": true}, {"formula": "V5O6", "space_group": "P-1", "share_of_atoms": 0.44, "formation_energy_eV_per_atom": -2.315, "structure_is_from": "our own calculations"}], "energy_above_that_mixture_meV_per_atom": -64}, "measured": ["Measured on PuVO3 (perovskite, Pnma): density 9.465 g/cm³ (from unit-cell volume).", "Measured on PuVO3 (orthorhombic, Pnma): density 9.39 g/cm³."], "notes_on_the_results": {"notes": ["The crystal's structure is within 0.1 Å of space group Pnma.", "The crystal's relaxation began in space group Pnma with 20 atoms in the primitive cell, and didn't keep that symmetry.", "Through its 8 O, Pu shares faces with 2 V, edges with 4 Pu and 4 V, and corners with 6 Pu and 2 V. Through its 6 O, each V shares faces with 2 Pu, edges with 4 Pu, and corners with 2 Pu and 6 V (V–O–V 150 to 154°).", "Another structure of this formula, one from the Materials Project in space group Pnma too, with much the same sites, lies 8 meV per atom above the crystal.", "Occupations of the f and d shells' natural orbitals, out of 1 for each spin, with U = 1 eV on Pu and 1 eV on V: Pu, majority 0.99 × 4, 0.98, 0.08, 0.06 and minority 0.05, 0.04, 0.03, 0.02 × 3, 0.01; V2, majority 0.97, 0.94, 0.28, 0.22, 0.19 and minority 0.23, 0.20, 0.12, 0.09, 0.08; V1, majority 0.97, 0.94, 0.28, 0.22, 0.20 and minority 0.23, 0.20, 0.12, 0.09, 0.08. These 5f orbitals are found without spin–orbit coupling, which would mix them, so the real states are combinations of them.", "The electrons with a U may settle in several states, and this is the lowest that a search found in this cell. The orbitals with a U have less symmetry than the starting structure, and the atoms were free to follow.", "Its band edges weren't searched for again with spin–orbit coupling, so its gap with that may be too wide."]}, "run_times": {"relaxation_and_ground_state": ["r²SCAN+U single point, 6 runs (spin-polarised): from 64 s to 9.2 min (both of those: 20 atoms, 36 k-points) on 4 vCPUs (Intel Xeon), summing to 19 min.", "r²SCAN+U single point, 52 runs (spin-polarised): from 15 s (20 atoms, 60 k-points, light settings) to 4.1 min (40 atoms, 32 k-points, light settings) on 16 vCPUs, summing to 52 min.", "r²SCAN+U search for the lowest filling of the orbitals, 3 runs (spin-polarised, light settings): from 77 s (20 atoms, 12 k-points) to 21 min (20 atoms, 18 k-points) on 4 vCPUs (Intel Xeon), summing to 24 min.", "r²SCAN+U relaxation, 11 runs (spin-polarised): from 95 s (20 atoms, 200 k-points, 2 steps) to 13 min (40 atoms, 24 k-points, 12 steps) on 16 vCPUs, summing to 53 min.", "r²SCAN+U single point with band energies, 3 runs (40 atoms, spin-polarised): from 60 s (18 k-points, bands at 13 k-points) to 4.5 min (100 k-points, bands at 73 k-points) on 16 vCPUs (AMD EPYC), summing to 8.5 min.", "r²SCAN+U+SOC single point with band energies (40 atoms, 18 k-points, bands at 13 k-points): 16 min on 16 vCPUs (Intel Xeon).", "Together these used 37 vCPU-hours."]}}